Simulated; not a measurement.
{"formula": "Pd3BiAs", "space_group": "Immm", "property": "relaxed structure and formation energy", "method": {"name": "r²SCAN", "program": "dft", "known_error": "On compounds other than oxides and halides in our tests, it missed measured formation enthalpies by 0.06 eV per atom and volumes by 1.6% on average. Its competing phases and elements may have used any of our builds. Put on one zero, their energies agreed within 0.13 meV per atom in nine of ten, but about one magnetic run in fifty ended in another state."}, "notes": ["A learned potential took the relaxation's first steps, and DFT finished it. No distortion of lower symmetry was looked for, except any that an order of spins or orbitals brings, so the crystal may be unstable against one.", "The values with spin–orbit coupling rest on a further run, with no atom moved. All the others leave it out. In our tests on four compounds of Pb, formation energies lay 0.12 eV per atom below measured enthalpies on average without the coupling, and 0.03 below with it.", "The hull is built from a list of measured and predicted phases of these elements, in the same method. Most of those were relaxed by a learned potential and then loosely by DFT, which in a few left the potential's cell as it was.", "In our tests the cohesive energies of 22 transition metals missed by 0.4 eV per atom on average, and a compound carries its elements' errors in proportion.", "Without spin–orbit coupling, which lowers free atoms of Tl, Pb, Bi and Po, the cohesive energy is too high.", "The states at the Fermi level are averaged over about 0.1 eV.", "A label such as Pd1 counts that element's sites, in the structure's order.", "The formation energy is relative to fcc Pd (ferromagnetic in r²SCAN, unlike the real metal; the moments lower that metal by about 10 meV per Pd atom), rhombohedral Bi and black As (not its usual form).", "Our list of phases has no other structure of this formula, so none was compared."], "structure": {"cell": {"a": 3.674, "b": 7.326, "c": 13.906}, "sites": [["Pd", "4i", 0, 0, 0.1329], ["Pd", "8l", 0, 0.1996, 0.3325], ["Bi", "4g", 0, 0.2803, 0], ["As", "4j", 0.5, 0, 0.2612]], "relaxed_in": "r²SCAN", "before_relaxation": {"source": "a calculated one from the Alexandria database", "space_group": "Immm", "cell": {"a": 3.739, "b": 7.341, "c": 13.965}, "sites": [["Pd", "4i", 0, 0, 0.135], ["Pd", "8l", 0, 0.2006, 0.3333], ["Bi", "4g", 0, 0.28, 0], ["As", "4j", 0.5, 0, 0.2637]]}}, "values": {"formation_energy_eV_per_atom": -0.293, "energy_above_hull_meV_per_atom": 50, "cohesive_energy_eV_per_atom": 3.78, "band_gap_eV": 0.0, "states_at_fermi_level_per_eV_per_atom": 0.48, "unenhanced_sommerfeld_coefficient_mJ_per_K2_per_mol_of_atoms": 1.12, "density_g_per_cm3": 10.71, "volume_Å3_per_atom": 18.71, "magnetic_order": "none", "formation_energy_with_spin_orbit_eV_per_atom": -0.269, "band_gap_with_spin_orbit_eV": 0.0, "states_at_fermi_level_with_spin_orbit_per_eV_per_atom": 0.49, "dimensions_of_bonding": 3, "is_polar": false, "nearest_neighbours_Å": {"Pd–As": 2.55, "Pd–Bi": 2.76}, "neighbours": {"Pd1": "2 As at 2.56 Å, 2 Bi at 2.76 Å and 4 Pd at 2.91 Å", "Pd2": "3 As (2 at 2.55 and 1 at 2.56 Å), 5 Pd (2 at 2.91, 1 at 2.92 and 2 at 3.03 Å) and 2 Bi at 2.97 Å", "Bi": "6 Pd (2 at 2.76 and 4 at 2.97 Å) and 1 Bi at 3.22 Å", "As": "8 Pd (4 at 2.55 and 4 at 2.56 Å)"}, "lowest_mixture_of_other_formulas": [{"formula": "Pd7As3", "space_group": "R-3", "share_of_atoms": 0.545, "formation_energy_eV_per_atom": -0.376, "structure_is_by_analogy": true}, {"formula": "PdBi", "space_group": "P6_3/mmc", "share_of_atoms": 0.4, "formation_energy_eV_per_atom": -0.298, "structure_is_from": "the Materials Project"}, {"formula": "PdAs2", "space_group": "Pa-3", "share_of_atoms": 0.054, "formation_energy_eV_per_atom": -0.345, "structure_is_from": "the Materials Project"}], "energy_above_that_mixture_meV_per_atom": 50}, "notes_on_the_results": {"notes": ["Through its 2 As, Pd1 shares edges with 2 Pd, and corners with 10 Pd (Pd–As–Pd 69 to 142°). Through its 3 As, Pd2 shares edges with 4 Pd, and corners with 13 Pd (Pd–As–Pd 69 to 142°). That count leaves out Bi.", "No lower state came from starting with parallel spins."]}, "run_times": {"relaxation_and_ground_state": ["The learned potential PET-MAD, first guess at the structure, which DFT may not use (10 atoms): 9 s on 4 vCPUs (AMD EPYC).", "r²SCAN single point, 5 runs (10 atoms): from 11 s (192 k-points, light settings) to 24 s (540 k-points) on 4 vCPUs (AMD EPYC), summing to 85 s.", "r²SCAN relaxation, 2 runs (10 atoms): 14 s (225 k-points, 6 steps) and 19 s (540 k-points, 5 steps) on 16 vCPUs (AMD EPYC).", "r²SCAN single point with band energies (10 atoms, 288 k-points, bands at 193 k-points): 15 s on 16 vCPUs (AMD EPYC).", "r²SCAN single point with density of states (10 atoms, 135 k-points, 1,080-point k-mesh for the density of states): 12 s on 16 vCPUs (AMD EPYC).", "r²SCAN+SOC single point with density of states (10 atoms, 135 k-points, 1,080-point k-mesh for the density of states): 33 s on 16 vCPUs (AMD EPYC).", "Together these used 31 vCPU-minutes."]}}